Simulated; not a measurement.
{"material": "amorphous H₅₀Si₅₀ at 1.932 g/cm³", "family": "covalent amorphous films", "design": {"base": "Si", "second": "H", "second_percent": 50, "third": null, "third_percent": 0, "fourth": null, "fourth_percent": 0, "packing": 96}, "nominal_atomic_percent": {"H": 50.0, "Si": 50.0}, "method": "One cell of this glass, which learned potentials quenched from the melt and DFT then relaxed. One cell's values scatter about the glass's. Springs hindered gas molecules from forming while it was hot, and where there is Si they also hinder any O from bonding to C or H. The density is an input. So fast a quench leaves far more dangling bonds than a real film has, and the composition may really crystallise or unmix. VASP then calculated the cells in r²SCAN+rVV10 at one k-point, without spin. A cell counts as relaxed if no force is over 0.15 eV/Å. A learned potential proposes how the ions follow a strain or a field, and directions in which it slides are pinned. That can leave one cell's modulus a fifth too high. The moduli are Voigt's averages, an upper bound. Neighbours are counted within 0.4 Å of the sum of their covalent radii but not across four-membered rings, and their means are over the atoms other than hydrogen. The mean bond length averages each kind of bond's median, and leaves out bonds to hydrogen. The formation energy is from the elements' crystals and molecules, whose runs had their own cutoff and k-meshes, with no correction. The electrons' responses are plain r²SCAN's. The spectrum is of independent electrons on a finer mesh, with the empty bands raised by HSE06's shift. The index is at 633 nm, from ε∞ in a finite field, with that spectrum's dispersion. A defect's absorption can pull a cell's index below √ε∞.", "check_against_measurements": {"summary": "Against measurements on deposited films, at their measured densities, this method's mean error, and its root-mean-square error in a change, were: Young's modulus 15% high and 31% (9 cases, and 4 with no value); index 31% high and 76% (10 cases, and 7 with no value); dielectric constant κ 4% low and 23% (13 cases, and 1 with no value). Over amorphous materials of all sorts, they were 1% high and 2% for 50 bond lengths, and 1% high and 13% for 53 coordination numbers. The index did no better than predicting no change. No formation energy or thermal conductivity was compared.", "properties": {"Young's modulus": {"bar": "missed, with an error in a change of 31%, against a bar of 22% and 143% for predicting no change", "least_change_taken_as_resolved": "37%"}, "dielectric constant κ": {"bar": "missed, with an error in a change of 23%, against a bar of 15% and 40% for predicting no change", "least_change_taken_as_resolved": "27%"}, "mean bond length": {"bar": "missed, with an error in a change of 2.7% among films, against a bar of 2% and 22% for predicting no change", "least_change_taken_as_resolved": "4%"}, "mean coordination number": {"bar": "missed, with an error in a change of 13% (15% among films), against a bar of 10% and 69% for predicting no change", "least_change_taken_as_resolved": "17%"}}, "failed": {"refractive index": "an error in a change of 76%, against a bar of 3.5% and 18% for predicting no change"}}, "atoms_in_the_cell": {"H": 76, "Si": 76}, "density_g_per_cm3": 1.932, "youngs_modulus_gpa": 55.577, "mean_coordination": 3.987, "mean_bond_length_angstrom": 2.316, "formation_energy_ev_per_atom": 0.174, "pressure_gpa": 4.596, "bulk_modulus_gpa": 47.383, "shear_modulus_gpa": 21.302, "failures": [], "structure_from_the_learned_potential": {"cubic_cell_side_angstrom": 12.386, "positions_angstrom": {"H": [[6.466, 11.157, 11.751], [2.51, 1.291, 8.08], [0.528, 6.693, 8.486], [10.251, 9.021, 11.583], [3.758, 2.002, 6.177], [4.983, 8.386, 9.777], [2.575, 12.159, 5.966], [11.034, 6.874, 4.405], [1.822, 1.663, 5.538], [0.956, 8.678, 7.095], [2.12, 10.517, 10.253], [1.436, 11.77, 3.558], [11.613, 5.558, 1.804], [0.132, 9.294, 11.185], [9.456, 9.704, 2.116], [2.404, 11.629, 8.138], [6.887, 4.476, 2.193], [1.484, 0.541, 1.547], [2.556, 3.506, 7.265], [1.349, 2.359, 0.05], [3.499, 9.479, 8.408], [0.306, 12.151, 5.805], [11.812, 8.735, 8.934], [2.587, 6.187, 0.302], [10.781, 7.749, 2.194], [1.442, 3.05, 3.846], [3.025, 1.301, 3.789], [9.886, 4.778, 2.829], [8.682, 8.216, 0.64], [1.499, 4.774, 2.171], [0.028, 4.978, 3.991], [9.417, 3.372, 10.916], [11.559, 1.443, 0.742], [10.262, 6.455, 0.326], [3.473, 1.413, 0.482], [5.575, 5.229, 6.623], [3.457, 0.343, 9.726], [2.544, 7.787, 8.934], [0.655, 4.859, 7.461], [5.644, 2.904, 1.311], [1.558, 10.137, 5.238], [5.396, 7.465, 5.663], [4.843, 4.278, 8.649], [2.164, 11.872, 12.258], [8.182, 10.044, 11.107], [9.794, 3.587, 8.845], [4.168, 6.381, 8.746], [11.237, 3.611, 1.637], [3.556, 5.598, 6.755], [12.054, 1.814, 4.837], [0.608, 4.187, 0.489], [12.096, 11.7, 12.368], [9.888, 11.555, 1.689], [1.296, 10.118, 0.879], [7.774, 11.01, 3.119], [0.569, 8.846, 2.84], [7.666, 3.858, 9.376], [0.04, 6.933, 6.298], [5.017, 8.762, 12.238], [3.776, 9.118, 2.085], [11.702, 3.19, 11.154], [6.855, 8.046, 11.584], [6.588, 10.197, 9.506], [5.253, 0.867, 1.877], [10.287, 1.676, 11.407], [0.029, 8.85, 4.926], [11.368, 9.626, 0.936], [2.481, 8.156, 5.61], [1.793, 4.872, 5.345], [12.14, 3.872, 5.532], [3.267, 3.846, 0.47], [11.039, 5.537, 8.612], [4.788, 6.644, 0.397], [3.338, 8.932, 10.589], [0.111, 0.884, 10.982], [8.148, 5.736, 0.793]], "Si": [[9.364, 0.524, 11.35], [7.044, 5.195, 6.844], [5.978, 2.311, 4.868], [11.204, 6.334, 11.575], [9.004, 7.959, 8.879], [7.721, 5.73, 4.728], [9.717, 8.475, 6.762], [7.828, 9.281, 5.657], [5.342, 2.871, 8.663], [10.757, 2.227, 1.706], [8.06, 7.837, 3.909], [11.024, 6.686, 5.885], [7.234, 8.505, 0.558], [3.541, 11.364, 0.004], [6.789, 10.803, 0.781], [6.745, 2.865, 0.302], [11.176, 1.038, 3.667], [10.841, 10.516, 6.66], [8.607, 4.47, 10.342], [3.016, 7.479, 4.398], [9.246, 0.766, 4.875], [11.411, 9.854, 4.504], [4.592, 8.772, 3.293], [1.429, 11.071, 9.081], [3.887, 1.461, 7.56], [1.525, 6.92, 9.552], [12.274, 0.28, 9.65], [6.923, 2.843, 6.95], [8.686, 12.09, 0.994], [0.008, 11.521, 3.222], [5.929, 8.438, 6.666], [0.14, 9.576, 7.938], [3.812, 3.993, 11.472], [1.412, 3.794, 8.158], [0.493, 7.87, 11.388], [9.316, 4.249, 4.095], [10.182, 11.583, 9.627], [8.438, 1.889, 1.569], [0.535, 1.2, 6.049], [3.597, 9.096, 12.031], [3.193, 5.358, 5.341], [8.142, 0.754, 9.467], [0.38, 5.595, 2.71], [5.922, 12.346, 5.19], [6.365, 11.658, 9.345], [2.188, 1.77, 1.1], [6.31, 7.533, 2.426], [10.079, 6.084, 9.608], [4.595, 0.074, 10.654], [5.328, 2.261, 10.908], [4.524, 10.997, 3.93], [8.018, 2.368, 3.775], [8.739, 1.356, 7.124], [9.436, 9.57, 10.483], [5.24, 5.816, 11.643], [6.089, 5.306, 3.119], [10.311, 2.922, 7.641], [7.902, 11.327, 4.579], [5.207, 6.938, 9.639], [7.338, 5.033, 12.153], [12.338, 1.994, 8.103], [1.398, 7.626, 2.758], [9.997, 8.683, 3.032], [5.243, 11.976, 7.37], [2.69, 2.623, 3.178], [10.774, 4.354, 5.881], [4.901, 11.805, 1.814], [4.21, 9.927, 7.185], [4.452, 3.912, 4.013], [12.348, 10.719, 1.056], [8.852, 11.371, 7.61], [1.978, 4.705, 10.188], [6.988, 7.059, 8.251], [2.853, 10.782, 5.495], [2.132, 7.578, 0.587], [0.092, 4.401, 11.527]]}}, "structure_relaxed_by_dft": {"cubic_cell_side_angstrom": 12.386, "positions_angstrom": {"H": [[6.495, 11.177, 11.812], [2.523, 1.268, 8.137], [0.497, 6.67, 8.498], [10.25, 8.96, 11.6], [3.722, 1.929, 6.183], [5.024, 8.444, 9.798], [2.436, 12.105, 6.104], [11.05, 6.851, 4.409], [1.845, 1.532, 5.33], [0.98, 8.724, 7.045], [2.048, 10.413, 10.349], [1.435, 11.79, 3.496], [11.608, 5.607, 1.729], [0.1, 9.238, 11.161], [9.438, 9.718, 2.073], [2.528, 11.581, 8.275], [6.886, 4.517, 2.136], [1.382, 0.687, 1.52], [2.574, 3.499, 7.219], [1.52, 2.38, 12.262], [3.462, 9.404, 8.391], [0.17, 12.091, 5.623], [11.841, 8.743, 8.909], [2.592, 6.19, 0.318], [10.793, 7.766, 2.198], [1.48, 3.063, 3.818], [3.096, 1.317, 3.652], [9.92, 4.776, 2.882], [8.658, 8.158, 0.652], [1.478, 4.776, 2.123], [12.322, 4.902, 3.918], [9.456, 3.397, 10.949], [11.55, 1.506, 0.721], [10.216, 6.365, 0.299], [3.54, 1.372, 0.563], [5.543, 5.286, 6.613], [3.393, 0.342, 9.822], [2.536, 7.75, 8.963], [0.614, 4.803, 7.469], [5.62, 2.932, 1.286], [1.57, 10.087, 5.153], [5.372, 7.473, 5.638], [4.8, 4.314, 8.652], [2.188, 11.876, 12.373], [8.208, 10.048, 11.111], [10.149, 3.488, 8.988], [4.172, 6.467, 8.684], [11.222, 3.674, 1.669], [3.536, 5.583, 6.783], [12.08, 1.882, 4.729], [0.566, 4.082, 0.452], [12.145, 11.753, 12.289], [9.906, 11.685, 1.898], [1.234, 10.061, 0.821], [7.751, 11.057, 3.156], [0.583, 8.847, 2.869], [7.759, 3.809, 9.283], [0.06, 6.924, 6.33], [5.008, 8.747, 12.384], [3.679, 9.21, 2.182], [11.668, 3.155, 11.04], [6.803, 8.055, 11.59], [6.572, 10.15, 9.602], [5.363, 0.86, 1.915], [10.257, 1.661, 11.446], [0.002, 8.893, 4.922], [11.262, 9.732, 0.861], [2.387, 8.151, 5.662], [1.776, 4.889, 5.31], [12.148, 3.847, 5.531], [3.302, 3.887, 0.453], [11.055, 5.569, 8.571], [4.789, 6.603, 0.379], [3.375, 8.903, 10.646], [0.209, 1.02, 10.904], [8.103, 5.777, 0.709]], "Si": [[9.374, 0.474, 11.394], [7.022, 5.231, 6.811], [5.998, 2.337, 4.914], [11.183, 6.285, 11.561], [9.015, 7.989, 8.879], [7.731, 5.743, 4.702], [9.732, 8.46, 6.75], [7.832, 9.296, 5.671], [5.318, 2.908, 8.649], [10.731, 2.286, 1.683], [8.031, 7.866, 3.9], [11.045, 6.671, 5.891], [7.21, 8.478, 0.575], [3.57, 11.367, 0.069], [6.829, 10.783, 0.834], [6.727, 2.89, 0.274], [11.151, 1.048, 3.634], [10.82, 10.522, 6.661], [8.643, 4.449, 10.288], [2.977, 7.498, 4.457], [9.254, 0.817, 4.905], [11.378, 9.896, 4.484], [4.533, 8.821, 3.361], [1.473, 11.031, 9.139], [3.889, 1.445, 7.586], [1.506, 6.875, 9.558], [12.332, 0.271, 9.646], [6.964, 2.883, 6.996], [8.731, 12.068, 1.054], [0.003, 11.533, 3.156], [5.918, 8.447, 6.639], [0.16, 9.605, 7.913], [3.809, 3.998, 11.435], [1.41, 3.723, 8.107], [0.48, 7.825, 11.404], [9.323, 4.229, 4.129], [10.242, 11.592, 9.661], [8.396, 1.887, 1.549], [0.558, 1.105, 5.883], [3.602, 9.097, 12.092], [3.187, 5.363, 5.355], [8.068, 0.82, 9.596], [0.348, 5.574, 2.679], [5.949, 12.358, 5.275], [6.374, 11.613, 9.42], [2.219, 1.82, 1.043], [6.229, 7.564, 2.448], [10.079, 6.087, 9.566], [4.58, 0.07, 10.686], [5.314, 2.257, 10.892], [4.525, 11.055, 3.998], [8.007, 2.367, 3.754], [8.737, 1.331, 7.194], [9.475, 9.575, 10.5], [5.23, 5.825, 11.585], [6.094, 5.316, 3.096], [10.352, 2.866, 7.666], [7.924, 11.354, 4.615], [5.209, 6.992, 9.604], [7.327, 5.035, 12.067], [0.007, 1.885, 7.973], [1.379, 7.602, 2.793], [9.969, 8.702, 3.005], [5.244, 11.945, 7.447], [2.726, 2.673, 3.112], [10.785, 4.337, 5.917], [4.954, 11.81, 1.866], [4.181, 9.905, 7.192], [4.473, 3.931, 4.022], [12.323, 10.75, 0.98], [8.85, 11.372, 7.707], [1.959, 4.65, 10.15], [7.005, 7.079, 8.235], [2.813, 10.787, 5.518], [2.118, 7.576, 0.615], [0.062, 4.34, 11.485]]}}, "run_times": ["melt and quenches on learned NEPs in LAMMPS, and an anneal on PET-MAD-S 1.6, 6 runs (152 atoms): 6,860 to 9,334 s each on 4 vCPUs (AMD EPYC).", "r²SCAN+rVV10 relaxation in VASP, 6 runs (152 atoms): 348 to 968 s each on 16 vCPUs (AMD EPYC, Intel Xeon).", "r²SCAN response to a field in VASP, 4 runs (152 atoms): 1,072 to 1,375 s each on 16 vCPUs (AMD EPYC).", "r²SCAN+rVV10 force constants in VASP, 4 runs (152 atoms): 398 to 663 s each on 16 vCPUs (AMD EPYC, Intel Xeon).", "r²SCAN+rVV10 elastic constants in VASP, 6 runs (152 atoms): 464 to 1,083 s each on 16 vCPUs (AMD EPYC, Intel Xeon).", "HSE06 levels in VASP, 4 runs (152 atoms): 40 to 1,863 s each on 16 vCPUs (AMD EPYC, Intel Xeon).", "r²SCAN optical spectrum in VASP, 4 runs (152 atoms): 313 to 426 s each on 16 vCPUs (AMD EPYC, Intel Xeon)."]}